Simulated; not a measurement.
{"formula": "CsTiAt3", "space_group": "P6_3/mmc", "property": "magnetocrystalline anisotropy and orbital moments", "method": {"name": "r²SCAN with spin–orbit coupling, in the projected form, by second variation, without the spins' canting", "program": "dft", "known_error": "Our tests hardly cover such a crystal, and so don't give its error. r²SCAN has no unique form for spins that can tilt. On 60 random magnets with small cells, in the DFT code but with older PAW data and coarser k-meshes, the spin–orbit part in its multicollinear form, which we trust less, differed from the projected form's by a median of 21%, and had the other sign for 6."}, "notes": ["These values belong to the calculated collinear order, which may well not be the real one, and another order would have others.", "With so heavy an element, second variation can be a third off a self-consistent result.", "None of the insulators with first-row d³ or high-spin d⁵ ions that we set against measurement had a measured anisotropy over 0.3 meV per magnetic atom. Where the calculated one was larger, PBE and r²SCAN have differed by as much as a factor of two or three.", "The anisotropy is for 0 K, and includes the dipolar energy. We haven't tested the orbital moments against measurements.", "The remaining notes are on the crystal's structure and ground state.", "Nearly all the compounds of At from which the hull is built are copies of like elements' compounds, so a missing competing phase is likelier than usual.", "Spin–orbit coupling, left out unless a result names it, is strong in At. In our r²SCAN tests it raised four astatides' formation energies by 0.2 eV per At atom, lowered KAtF₄'s by as much, and narrowed the astatides' gaps by up to 0.9 eV.", "Without a U, the gap in r²SCAN+rVV10 of a compound with moments on an open d shell can be several times too narrow.", "r²SCAN+rVV10 can choose the wrong magnetic order, or give one to a crystal that really has none."], "caution": "Some of these results are doubtful; see the notes after them.", "values": {"anisotropy_constant_MJ_per_m3": 1.01, "anisotropy_energy_meV_per_magnetic_atom": 1.3, "easy_axis": "a", "hard_axis": "[120]", "direction_is_clear_of_the_known_error": null, "orbital_moments_μB": {"spins along a": {"Ti": 0.035}, "spins along c": {"Ti": 0.01}}}, "structure": {"cell": {"a": 8.389, "c": 6.884}, "sites": [["Cs", "2c", "1/3", "2/3", 0.25], ["Ti", "2a", 0, 0, 0], ["At", "6h", 0.8314, 0.6628, 0.25]], "relaxed_in": "r²SCAN+rVV10", "starting_structure": "a guess, made by putting other elements into another crystal's structure, with its cell estimated from like compounds, by learned potentials and a fit to DFT's volumes"}, "ground_state": {"method": "r²SCAN+rVV10", "program": "dft", "energy_above_hull_meV_per_atom": 0, "magnetic_order": "antiferromagnetic"}, "notes_on_the_results": {"notes": ["In the calculated order, spins are opposed in all of the Ti–Ti pairs at 3.44 Å. The real crystal's pattern can be another.", "These values may be far off, even in sign, since it is an insulator whose Ti has 2 of one spin's d orbitals, and none of the other's, over 80% full.", "Spin–orbit coupling is added to the collinear state by second variation. In r²SCAN the spin moments within atomic spheres are Ti ±1.62 μB. Without spin–orbit coupling, and on a rough k-mesh, the gap is about 0.8 eV.", "The easiest direction comes out as a. Spins along c cost 1.32 meV per magnetic atom more, and along [120], the hardest, 2.11. The barrier between the first two is K = 1.01 MJ/m³. The order has less symmetry than the crystal, and this is for the domain whose spins are reversed by the shortest step along [110] and kept by that along a.", "In meV per magnetic atom, the energy along c less that along a is made of +1.31 from spin–orbit coupling in second variation and +0.01 from the dipolar fields between the atoms (without a sample's shape). Half the change in each element's spin–orbit energy is Cs +0.00, Ti −0.02, At +1.27. That splits what two elements cause together equally between them, and would add up to the first part if second order were exact.", "Orbital moments are means over a site's atoms, projected on orthogonalised (Löwdin) atomic orbitals, in second variation, and positive where parallel to the atom's spin.", "The dipolar part is summed over the spin density of the run without spin–orbit coupling. It leaves out each atom's field on itself, taking an atom to be all the points that lie nearest to it.", "In its projected form, r²SCAN sees the spin density only along the direction that is being tested, so a tilt of the spins away from that direction has no exchange field. Symmetry lets the spins cant when they lie along some of these directions. The projected form leaves out the energy of that canting, which can exceed the whole anisotropy, and reverse its sign. Second variation in the multicollinear form, which includes canting but can also give an ion a false anisotropy, above all one of spin ½, would make the whole energy along c less that along a +0.59 meV per magnetic atom, in place of +1.32.", "The finest k-mesh has 128 points, with a smearing of 0.05 eV. The directions are compared by their free energies at that smearing. The PAW data and the cutoff, of 396 eV, are the defaults of the DFT code.", "The remaining notes are on the crystal's structure and ground state.", "A non-collinear magnetic order, of which none was calculated, is likely to be lower.", "In its magnetic order, a distortion shifts atoms by up to 0.02 Å, which is averaged out in the structure that is given.", "The ground state's band edges weren't searched for again with spin–orbit coupling, so its gap with that may be too wide."]}, "run_times": {"this_property": ["r²SCAN single point (20 atoms, 16 k-points, spin-polarised): 8 s on 16 vCPUs (Intel Xeon).", "NumPy and SciPy, dipolar sum over the spin density: 5 s on 16 vCPUs (Intel Xeon).", "r²SCAN single point with force-theorem magnetic anisotropy, continued from the converged state, 3 runs (20 atoms, 16 k-points, spin-polarised): from 34 s to 2.1 min (128-point k-mesh for the non-self-consistent bands) on 16 vCPUs (Intel Xeon), summing to 3.9 min.", "Together these used 65 vCPU-minutes."]}}